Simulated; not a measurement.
{"formula": "Zr4Cu3P8", "space_group": "P-4m2", "property": "electric field gradients and quadrupole couplings", "method": {"name": "r²SCAN", "program": "dft", "known_error": "In our tests on 74 crystals, 83 quadrupole couplings of various elements lay typically 10% from the measured ones, and within 25% four times in five, though small ones can be far off."}, "notes": ["The gradients are for atoms at rest. Vzz is the tensor's principal value of largest size. A coupling is the size of eQVzz/h, for the isotope's tabulated quadrupole moment Q (Stone, IAEA, INDC(NDS)-0833, 2021). A site's number counts its element's sites in the structure's order."], "caution": "Some of these results are doubtful; see the notes after them.", "structure": {"cell": {"a": 3.578, "c": 18.399}, "sites": [["Zr", "2g", 0, 0.5, 0.1444], ["Zr", "2g", 0, 0.5, 0.6334], ["Cu", "1a", 0, 0, 0], ["Cu", "1b", 0.5, 0.5, 0], ["Cu", "1c", 0.5, 0.5, 0.5], ["P", "2e", 0, 0, 0.2548], ["P", "2f", 0.5, 0.5, 0.2545], ["P", "2g", 0, 0.5, 0.4212], ["P", "2g", 0, 0.5, 0.9126]], "relaxed_in": "r²SCAN", "starting_structure": "a calculated one, made by putting other elements into a structure from the Materials Project or the Crystallography Open Database and relaxing it with the learned potential PET-OMat"}, "values": {"sites": {"Zr1": {"Vzz_1e21_V_per_m2": 0.98, "asymmetry": 0.16, "isotope": "91Zr", "quadrupole_coupling_size_MHz": 4.15, "highest_NQR_line_MHz": 1.24}, "Zr2": {"Vzz_1e21_V_per_m2": 3.26, "asymmetry": 0.62, "isotope": "91Zr", "quadrupole_coupling_size_MHz": 13.9, "highest_NQR_line_MHz": 3.91}, "Cu1": {"Vzz_1e21_V_per_m2": 0.48, "asymmetry": 0.0, "Vzz_axis": "along c", "isotope": "63Cu", "quadrupole_coupling_size_MHz": 2.57, "highest_NQR_line_MHz": 1.29}, "Cu2": {"Vzz_1e21_V_per_m2": 0.47, "asymmetry": 0.0, "Vzz_axis": "along c", "isotope": "63Cu", "quadrupole_coupling_size_MHz": 2.47, "highest_NQR_line_MHz": 1.24}, "Cu3": {"Vzz_1e21_V_per_m2": 0.48, "asymmetry": 0.0, "Vzz_axis": "along c", "isotope": "63Cu", "quadrupole_coupling_size_MHz": 2.54, "highest_NQR_line_MHz": 1.27}, "P1": {"Vzz_1e21_V_per_m2": -9.09, "asymmetry": 0.02}, "P2": {"Vzz_1e21_V_per_m2": -8.76, "asymmetry": 0.02}, "P3": {"Vzz_1e21_V_per_m2": -1.1, "asymmetry": 0.8}, "P4": {"Vzz_1e21_V_per_m2": 2.4, "asymmetry": 0.01}}}, "ground_state": {"method": "r²SCAN", "program": "dft", "energy_above_hull_meV_per_atom": 25, "magnetic_order": "none"}, "notes_on_the_results": {"notes": ["By Löwdin's projections, Cu1's d orbitals hold 9.74 electrons, and dxy + dx²−y² − (dxz + dyz)/2 − dz² is +0.02, with z along the axis of Vzz; Cu2's d orbitals hold 9.74 electrons, and dxy + dx²−y² − (dxz + dyz)/2 − dz² is +0.02, with z along the axis of Vzz; Cu3's d orbitals hold 9.67 electrons, and dxy + dx²−y² − (dxz + dyz)/2 − dz² is +0.04, with z along the axis of Vzz. These counts move charge from anions to cations, so they compare only between sites with like neighbours, and to about 0.03 electron. A positive imbalance makes Vzz more positive, but uneven p orbitals, which aren't counted, often outweigh it.", "At Zr1, Zr2, P1, P2, P3 and P4, a coarser mesh of k-points may change the gradient by up to a quarter, or by 0.04 × 10²¹ V/m² where it is small.", "Where the asymmetry is near 1, Vzz's sign and axis say little."]}, "run_times": {"this_property": ["r²SCAN single point with electric field gradients (15 atoms, 784 k-points): 24 s on 16 vCPUs (AMD EPYC).", "r²SCAN single point with electric field gradients (15 atoms, 392 k-points): 54 s on 4 vCPUs (AMD EPYC).", "r²SCAN single point (15 atoms, 392 k-points): 41 s on 4 vCPUs (AMD EPYC).", "Together these used 13 vCPU-minutes."]}}